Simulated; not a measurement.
{"formula": "TiRuPtZn", "space_group": "F-43m", "property": "Mössbauer parameters", "of": {"nucleus": "99Ru"}, "method": {"name": "r²SCAN", "program": "dft", "known_error": "In our tests its isomer shifts missed 11 measured ones by 0.06 mm/s on average, of a range of 1.9."}, "notes": ["The parameters are for atoms at rest. Velocities are for the γ ray of 89.4 keV.", "The isomer shift is against Ru metal, from the density at the nucleus by a straight line that is fitted to the measured shifts of 11 sites. Four of those are complex ions, which we calculated in salts of our own choice.", "The values leave out spin–orbit coupling."], "structure": {"cell": {"a": 6.096}, "sites": [["Ti", "4a", 0, 0, 0], ["Ru", "4c", 0.25, 0.25, 0.25], ["Pt", "4d", 0.75, 0.75, 0.75], ["Zn", "4b", 0.5, 0.5, 0.5]], "relaxed_in": "r²SCAN", "starting_structure": "a calculated one from the Alexandria database"}, "values": {"sites": {"Ru": {"isomer_shift_mm_per_s": -0.44, "quadrupole_coupling_mm_per_s": 0}}}, "ground_state": {"method": "r²SCAN", "program": "dft", "energy_above_hull_meV_per_atom": 0, "magnetic_order": "none"}, "notes_on_the_results": {"notes": ["By Löwdin's projections, Ru's d orbitals hold 7.67 electrons. These counts move charge from anions to cations, so they compare only between sites with like neighbours, and to about 0.03 electron."]}, "run_times": {"this_property": ["r²SCAN single point with electric field gradients, 2 runs (4 atoms): 18 s (19×19×19 k-mesh) and 26 s (26×26×26 k-mesh) on 4 vCPUs (AMD EPYC).", "r²SCAN single point (4 atoms, 16×16×16 k-mesh): 12 s on 4 vCPUs (AMD EPYC).", "Together these used 3.7 vCPU-minutes."]}}